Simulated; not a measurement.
{"formula": "Sc4PdCu2Zn", "space_group": "R-3m", "property": "Bader charges", "method": {"name": "r²SCAN, with Bader's analysis of the density", "program": "our DFT code", "known_error": "In our tests on over 100 crystals, our DFT code's and VASP's mean charges of an element differed by 0.01 e in the median, and by about 0.3 e at most, in perchlorates, where our DFT code's match a calculation with all the electrons."}, "notes": ["A Bader charge is not an oxidation state: in a salt it's usually smaller, and in an alloy it also counts how the atoms share the space.", "Our own script averages the atoms' charges, and gives any maximum of the density on a bond between two like atoms of a non-metal or metalloid to those atoms.", "Electrons between the atoms, as in an electride, count as an atom's unless the density has a maximum there."], "values": {"mean_charges_e": {"Sc": 1.51, "Pd": -1.94, "Cu": -1.38, "Zn": -1.35}, "mean_basin_volumes_Å3": {"Sc": 11.6, "Pd": 27.1, "Cu": 22.1, "Zn": 23.0}}, "structure": {"cell": {"a": 4.63, "c": 22.743}, "sites": [["Sc", "6c", 0, 0, 0.1237], ["Sc", "6c", 0, 0, 0.3741], ["Pd", "3a", 0, 0, 0], ["Cu", "6c", 0, 0, 0.2461], ["Zn", "3b", 0, 0, 0.5]], "relaxed_in": "r²SCAN", "starting_structure": "a calculated one from the Alexandria database"}, "ground_state": {"method": "r²SCAN", "program": "our DFT code", "energy_above_hull_meV_per_atom": 2, "magnetic_order": "none"}, "run_times": {"this_property": ["Our DFT code, r²SCAN single point with Bader charges (8 atoms, 784 k-points): 24 s on 4 vCPUs (AMD EPYC)."]}}